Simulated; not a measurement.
{"formula": "Cs2RuCl2F4", "space_group": "Fmmm", "property": "refractive index and optical absorption", "method": {"name": "r²SCAN by independent particles, moved to HSE06's gap, without excitons, local fields, phonons or spin–orbit coupling", "program": "dft", "known_error": "We have no test on magnets, and in our tests on 54 other crystals with direct gaps over 1.2 eV, it missed the refractive index measured below the gap by 3% on average."}, "notes": ["The onsets share the error of HSE06's gap. In our one test on a magnet of a 4d or 5d metal HSE06's gap was about 2 eV wider than the measured one, and in 44 magnetic insulators of 3d metals it missed by 0.7 eV on average.", "The remaining notes are on the crystal's structure and ground state.", "r²SCAN can choose the wrong magnetic order, or give one to a crystal that really has none."], "caution": "Some of these results are doubtful; see the notes after them.", "structure": {"cell": {"a": 8.482, "b": 9.594, "c": 10.293}, "sites": [["Cs", "8f", 0.25, 0.25, 0.25], ["Ru", "4a", 0, 0, 0], ["Cl", "8g", 0.2761, 0, 0], ["F", "8h", 0, 0.1973, 0], ["F", "8i", 0, 0, 0.1904]], "relaxed_in": "r²SCAN", "starting_structure": "a calculated one from the Alexandria database"}, "values": {"refractive_index_at_long_wavelengths": 1.68, "electronic_permittivity": 2.82, "refractive_index_at_589_nm": 1.71, "refractive_index_at_589_nm_by_polarisation": {"along a": 1.83, "along b": 1.66, "along c": 1.63}, "birefringence_at_long_wavelengths": 0.172, "birefringence_at_589_nm": 0.203, "abbe_number": null, "onset_of_direct_absorption_at_1_per_μm_eV": 3.61, "onset_above_band_gap_eV": 1.36, "onset_of_direct_absorption_at_10_per_μm_eV": 4.44, "direct_absorption_at_589_nm_per_μm": 0, "efficiency_of_an_ideal_solar_cell_0.5_μm_thick_by_direct_absorption_percent": 0.6}, "ground_state": {"method": "r²SCAN", "program": "dft", "energy_above_hull_meV_per_atom": 9, "magnetic_order": "antiferromagnetic"}, "notes_on_the_results": {"notes": ["Every transition is moved up by 1.63 eV, which makes the least direct gap 2.27 eV, as in HSE06. The band gap in HSE06 is 2.25 eV, and without phonons nothing is absorbed between the two.", "The transition across r²SCAN's least direct gap is forbidden or nearly so: its Kane energy 2|p|²/m is under 0.01 eV. No transition at that point up to 3.0 eV higher has a mean Kane energy of 1 eV.", "Direct absorption that is under 1 per μm, but can still matter in a thick piece, begins at the least direct gap of 2.27 eV.", "The polarisations' onsets lie close together: their spread, from where one reaches 1 per μm to where all do, is 0.05 eV.", "Up to 9 eV, the mean ε₂, smoothed by 0.1 eV, has 5 peaks, of which the lowest in energy and the most prominent are 0.22 at 3.7 eV, 1.5 at 4.6 eV, 3.7 at 6.6 eV and 2.0 at 8.7 eV.", "The mean index rises by 0.0244 from 656 to 486 nm, for an Abbe number of 29.1, which doesn't count, since the crystal absorbs at or near those wavelengths.", "Sunlight (AM1.5G) offers 9.8 mA/cm² above the band gap of 2.25 eV, of which a film 500 nm thick on a mirror, with no reflection at its front, absorbs 0.4. With only the radiative loss of a perfect absorber with that gap, a film's efficiency would be 0.6%. That is as uncertain as the absorption near the edge.", "The shift exceeds the gap that it corrects, so the strength of the absorption near the edge is uncertain. Where that absorption is strong, the index is uncertain too, even at long wavelengths. In a magnet one shift for all transitions is crude, and those within an ion's own shell, which colour many such crystals, are missing.", "The remaining notes are on the crystal's structure and ground state.", "The crystal's relaxation began in space group I4/mmm with 9 atoms in the primitive cell, and didn't keep that symmetry.", "Without a U, the gap in r²SCAN of a compound with moments on an open d shell can be several times too narrow.", "The ground state leaves out spin–orbit coupling, which is strong on Ru, and can change or remove the moments, and with them the order and any gap."]}, "run_times": {"this_property": ["HSE06 single point with band energies (18 atoms, 3×3×3 k-mesh, bands at 6 k-points, spin-polarised): 49 s on 16 vCPUs (Intel Xeon).", "r²SCAN single point with independent-particle optics (18 atoms, 108 k-points, 164 bands, k·p interpolation between the k-points, spin-polarised): 94 s on 16 vCPUs (Intel Xeon).", "r²SCAN single point with independent-particle optics (18 atoms, 108 k-points, 1 k-point for the optics, 37 empty bands, spin-polarised): 16 s on 16 vCPUs (AMD EPYC).", "Together these used 42 vCPU-minutes."]}}